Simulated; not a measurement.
{"formula": "SrPaCl6", "space_group": "R-3", "property": "magnetic ordering temperature, exchange couplings and magnons", "method": {"name": "r²SCAN+rVV10 fit to collinear orders' energies, with a classical Monte Carlo", "program": "The DFT code and UppASD 6.0.2", "known_error": "Our tests had too few crystals with such spins to give its error."}, "notes": ["These values belong to the calculated collinear order, which may well not be the real one, and another order would have others.", "The couplings are from the energies of collinear orders, with the relaxed crystal held. 10 runs were made, in cells of up to 32 atoms. The k-meshes have 12 to 25 points.", "The Curie–Weiss temperature is much rougher than an ordering temperature, and can have the wrong sign where couplings compete.", "With the same couplings, quantum spins S would have mean-field and Curie–Weiss temperatures (S + 1)/S times as large as these classical ones.", "The remaining notes are on the crystal's structure and ground state.", "Few compounds of Pa have been made, so a missing competing phase is likelier than usual.", "A partly filled 5f shell has several states in r²SCAN, and a calculation can end in one that is up to 0.1 eV per atom above the lowest, with another gap and another ranking of the magnetic orders.", "r²SCAN puts the filled 5f levels of protactinium too high and the empty ones too low, so the real gap may be much wider than r²SCAN's, as it was by 1.5 to 2 eV in our tests of three dioxides.", "With spin–orbit coupling a gap in r²SCAN+rVV10 is usually too narrow, so it needn't be nearer the real one than the gap without.", "r²SCAN+rVV10 can choose the wrong magnetic order, or give one to a crystal that really has none."], "caution": "Some of these results are doubtful; see the notes after them.", "values": {"curie_temperature_K": null}, "structure": {"cell": {"a": 6.671, "c": 19.072}, "sites": [["Sr", "3a", 0, 0, 0], ["Pa", "3b", 0, 0, 0.5], ["Cl", "18f", -0.0242, 0.3119, 0.5802]], "relaxed_in": "r²SCAN+rVV10", "starting_structure": "a calculated one from the Alexandria database"}, "ground_state": {"method": "r²SCAN+rVV10", "program": "dft", "energy_above_hull_meV_per_atom": 40, "magnetic_order": "ferromagnetic", "kind_of_order_is_decided_in_this_method": false}, "notes_on_the_results": {"notes": ["Because of the f moments of Pa, none of the figures below is given as a value.", "They are fitted to E = −Σ J e·e over pairs of unit vectors, so a positive J favours parallel spins. There are 2 couplings, out to 7.4 Å, which take in those of longer bonds. The fit misses the energies by 0.00 meV per spin, where those energies span 0.10 meV per spin. The spins are Pa 1.0 μB, by the orders' net moments. Spin–orbit coupling is left out, and the functional describes the f moments of Pa badly, so what follows may be far from the truth.", "The chief couplings in meV, each with the first atom's number of such neighbours: Pa–Pa +0.02 (6 at 6.67 Å), 0.00 (6 at 7.43 Å).", "All of one atom's couplings add up to: Pa +0.14 meV.", "In the model this order is stable against every small turn, so no spiral, canting or other order lies lower.", "In a classical Monte Carlo (UppASD) it orders at 0.36 K, against 0.54 K in mean field. The Curie–Weiss temperature is +0.54 K for these classical spins.", "Magnons, by UppASD's linear spin-wave theory without anisotropy: their band is 0.41 meV wide, and the stiffness D of ħω = Dq² is 1.4 meV Å², the geometric mean of three principal values that run from 0.34 to 3.0. That is an exchange stiffness A of 0.00 pJ/m.", "The remaining notes are on the crystal's structure and ground state.", "The ground state's moments on protactinium are the spins alone, without the orbital moments that spin–orbit coupling brings. The real moments on protactinium, and their order, may be quite different, or they may vanish.", "The magnetic order is undecided, since the lowest states are too close to rank with confidence."]}, "run_times": {"this_property": ["r²SCAN+rVV10 single point, 8 runs (spin-polarised): from 9 s (16 atoms, 18 k-points) to 26 s (32 atoms, 12 k-points) on 16 vCPUs, summing to 1.8 min.", "r²SCAN+rVV10 single point, 2 runs (16 atoms, 25 k-points, spin-polarised): 9 to 14 s each on 4 vCPUs (AMD EPYC).", "UppASD, classical Heisenberg Monte Carlo temperature scan with the model's ground state and spin waves (1 spin and 6 couplings per cell, supercells of some thousands of spins): 13 s on 16 vCPUs (Intel Xeon).", "Together these used 33 vCPU-minutes."]}}